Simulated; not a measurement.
{"formula": "Ga2HfBr4Cl2", "space_group": "C2/m", "property": "effective masses", "method": {"name": "r²SCAN+rVV10 without spin–orbit coupling or phonons, as the bare bands' conductivity masses, averaged over each edge's carriers at 300 K", "program": "The DFT code and BoltzTraP2 26.3.1", "known_error": "In our tests against HSE06 with spin–orbit coupling, r²SCAN's mean masses were 8% off for the electrons of 12 semiconductors and 13% off for the holes of nine, which were mostly too light."}, "notes": ["A carrier's mass is the harmonic mean over directions.", "The distance to the next band is the least at one k-point, among the states within 0.1 eV of the edge.", "Coordinates of k are in the reciprocal axes of the conventional cell.", "The remaining notes are on the crystal's structure and ground state.", "The gap of a halide in r²SCAN+rVV10 is typically 25 to 35% too narrow, by our tests."], "caution": "The crystal's structure or ground state is in some doubt; see the notes after the results.", "structure": {"cell": {"a": 12.014, "b": 7.335, "c": 6.207, "beta": 101.67}, "sites": [["Ga", "4i", 0.2886, 0, 0.7747], ["Hf", "2a", 0, 0, 0], ["Br", "8j", 0.0997, 0.2492, 0.8037], ["Cl", "4i", 0.1615, 0, 0.3054]], "relaxed_in": "r²SCAN+rVV10", "starting_structure": "a calculated one from the Alexandria database"}, "values": {"electron_mass_mₑ": 1.1, "electron_masses_by_direction_mₑ": {"along b": 0.67, "at 8° from the normal to the bc plane": 1.2, "at 8° from c": 2.8}, "electron_density_of_states_mass_mₑ": 1.2, "effective_density_of_conduction_states_at_300_K_per_cm3": 3.4e+19, "conduction_bottom_at": "Γ", "distance_to_the_next_conduction_band_eV": 0.3, "hole_mass_mₑ": 1.3, "hole_masses_by_direction_mₑ": {"at 22° from the normal to the ab plane": 0.73, "at 3° from [10−1]": 1.8, "along b": 2.9}, "hole_density_of_states_mass_mₑ": 2.4, "effective_density_of_valence_states_at_300_K_per_cm3": 9.1e+19, "valence_top_at": "near k = (1, 0.2, 0)", "distance_to_the_next_valence_band_eV": 0.33}, "ground_state": {"method": "r²SCAN+rVV10", "program": "dft", "energy_above_hull_meV_per_atom": 61, "magnetic_order": "none"}, "notes_on_the_results": {"notes": ["The remaining notes are on the crystal's structure and ground state.", "The crystal's relaxation moved far from the starting structure."]}, "run_times": {"this_property": ["r²SCAN+rVV10 single point with band energies, 5 runs (9 atoms, 36 k-points): from 5 s (bands at 67 k-points) to 15 s (bands at 320 k-points) on 16 vCPUs, summing to 55 s.", "r²SCAN+rVV10 single point with band energies (9 atoms, 36 k-points, bands at 1 k-point): 10 s on 4 vCPUs (Intel Xeon).", "BoltzTraP2, band interpolation and Boltzmann transport (9 atoms, 5 bands, 572 irreducible k-points): 6 s on 4 vCPUs (Intel Xeon).", "Together these used 16 vCPU-minutes."]}}